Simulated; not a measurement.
{"formula": "Zr6CoGe2", "space_group": "P-62m", "property": "plasma frequency and Fermi velocity", "method": {"name": "r²SCAN", "program": "The DFT code and BoltzTraP2 26.3.1", "known_error": "In our tests on 28 metals, its plasma frequencies missed the measured ones by 13% in the median and were mostly too high, most of all in the magnets Fe and FeSn, at 1.7 and 2.6 times the measured."}, "notes": ["BoltzTraP2 interpolated the bands from 266 irreducible k-points. The sums over the Fermi surface are at 300 K, without spin–orbit coupling. The plasma frequency is Drude's, unscreened. All electrons are taken to have one mean free path λ, which isn't calculated. Correlations that make electrons heavier are left out.", "These are the figures of the magnetic order that is given, and can change much with that order.", "The remaining notes are on the crystal's structure and ground state.", "r²SCAN puts the magnetic metals Cr, Fe and Co too low in energy beside many of their compounds, so one that has been made can seem unstable, most of all where that element is among its competing phases."], "caution": "The crystal's structure or ground state is in some doubt; see the notes after the results.", "values": {"plasma_frequency_eV": 3.14, "rms_fermi_velocity_1e5_m_per_s": 2.55, "resistivity_times_mean_free_path_1e-16_ohm_m2": 13.6, "lowest_plasma_frequency_eV": 2.4, "highest_plasma_frequency_eV": 4.25, "resistivity_times_mean_free_path_along_best_axis_1e-16_ohm_m2": 7.86, "resistivity_times_mean_free_path_along_worst_axis_1e-16_ohm_m2": 21.4, "spin_polarisation_of_current_percent": 0}, "structure": {"cell": {"a": 7.562, "c": 3.558}, "sites": [["Zr", "3f", 0.4113, 0, 0], ["Zr", "3g", 0.753, 0, 0.5], ["Co", "1a", 0, 0, 0], ["Ge", "2d", "1/3", "2/3", 0.5]], "relaxed_in": "r²SCAN", "starting_structure": "a calculated one from the Alexandria database"}, "ground_state": {"method": "r²SCAN", "program": "dft", "energy_above_hull_meV_per_atom": 47, "magnetic_order": "ferromagnetic"}, "notes_on_the_results": {"notes": ["The plasma frequency is 2.40 eV in the ab plane and 4.25 along c, with a root mean square of 3.14.", "The resistivity times λ is 21.4 × 10⁻¹⁶ Ω m² in the ab plane and 7.86 along c, with a harmonic mean of 13.6.", "The mean plasma frequency is 2.22 eV for the majority spin and 2.22 eV for the minority spin, which add in squares. In these sums the two spins have 0.51 and 0.63 states per eV and atom, with root-mean-square velocities of 2.70 and 2.42 × 10⁵ m/s. With one relaxation time, the current's spin polarisation is 0%.", "The remaining notes are on the crystal's structure and ground state.", "DFT often gives a metal weak moments that the real one lacks, so this one's may not be real."]}, "run_times": {"this_property": ["r²SCAN single point with band energies, 5 runs (9 atoms, 686 k-points, spin-polarised): from 26 s (bands at 49 k-points) to 50 s (bands at 320 k-points) on 16 vCPUs (AMD EPYC), summing to 3.1 min.", "BoltzTraP2, band interpolation and Boltzmann transport, 3 runs (9 atoms, 18 bands): from 5 s (120 irreducible k-points) to 6 s (49 irreducible k-points) on 4 vCPUs, summing to 16 s.", "Together these used 51 vCPU-minutes."]}}